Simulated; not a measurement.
{"material": "amorphous Al₀.₇Si₀.₃O₁.₆₅ on Ge", "family": "amorphous insulators on silicon, germanium and other cubic channels", "design": {"channel": "Ge", "host": "Al", "guest": "Si", "share": 0.3, "nitrogen": 0}, "what": "one cell of amorphous Al₀.₇Si₀.₃O₁.₆₅", "formula": "Al32O76Si14", "method": "Quenched from the melt with the learned potential PET-MAD, which also gave the vibrations, and relaxed with its cell in r²SCAN (our DFT code). The gap with vibrations is from one snapshot, so its difference from the gap at rest is noisy. A gap is at Γ. It passes over one filled level for every 20 anions, and up to as many empty ones that are spread over fewer than ten atoms. Our DFT code is version 0.2.0, and VASP is version 6.6.1, in our patched build r10. PET-MAD gives forces in two ways, as the gradient of its energy and by a quicker direct prediction, which needn't agree with it. This cell was quenched with the gradient, and the glasses in the method's own check against measurements with the direct forces. The optical permittivity is from r²SCAN in VASP.", "check_against_measurements": {"summary": "This method failed its check, against internal photoemission from one group on 12 channels and photoemission from seven groups on silicon. Between channels, a change in the insulator's conduction edge over the channel's valence edge was 0.68 eV off (root mean square), where 0.5 was allowed and predicting no change gives 0.70. A change of insulator was 0.69 eV off for electrons, against 0.64, and 0.87 for holes, against 0.92. Without silica, both were about twice as far off as predicting no change. Against internal photoemission, the conduction edges of insulators other than silica lay 0.5 eV too low on silicon, on average, and 0.5 eV too high on germanium. Barriers for holes were 0.7 eV too high on average, and Al₂O₃'s and HfO₂'s on silicon 0.9 to 2.3 eV too high. Nine of the alloy channels weren't compared, SiGe among them. The channel's gap, which the barrier for electrons subtracts, is unchecked, as are the density, the permittivity and the bonds.", "properties": {}}, "caveats": ["By our own rule, a cell is partly crystallised if its cations' strongest Bragg peak is over half a perfect crystal's. Glassy ones have 0.15 to 0.4 of it, and some lie between.", "The hybrid's gaps of these glasses can miss those of real films by about 2 eV either way. Silica's is 9.9 eV against a measured 8.9 (Afanas'ev and Stesmans, 2000)."], "quench_ps": 13.8, "partly_crystallised": false, "density_g_cm3": 2.421, "optical_permittivity_zz": 2.33, "gap_ev": {"r2scan": 4.046, "hse06": 5.142, "dielectric_dependent_pbe0": 7.705, "dielectric_dependent_pbe0_with_vibrations": 7.585}, "cations": {"Al": {"anions_around": 4.312, "median_bond_angstrom": 1.797}, "Si": {"anions_around": 4.0, "median_bond_angstrom": 1.625}}, "largest_force_left_ev_angstrom": 0.045, "structure_from_learned_potential": {"lattice_angstrom": [[11.915, 0.0, 0.0], [0.0, 11.915, 0.0], [0.0, 0.0, 11.915]], "sites_fractional": [["O", 0.8006, 0.4748, 0.975], ["O", 0.6402, 0.3751, 0.4924], ["O", 0.3005, 0.1374, 0.9431], ["O", 0.2873, 0.0261, 0.7302], ["O", 0.9549, 0.9135, 0.8718], ["O", 0.9373, 0.4753, 0.1678], ["O", 0.3802, 0.3433, 0.8699], ["Si", 0.944, 0.0289, 0.3321], ["O", 0.5716, 0.981, 0.7025], ["O", 0.9669, 0.0509, 0.0464], ["O", 0.8507, 0.4305, 0.5266], ["O", 0.6012, 0.4147, 0.9048], ["O", 0.1281, 0.762, 0.3802], ["O", 0.0419, 0.0832, 0.4062], ["Al", 0.3065, 0.0049, 0.8735], ["O", 0.3783, 0.7657, 0.5705], ["Al", 0.6297, 0.6102, 0.365], ["Al", 0.2447, 0.8157, 0.4817], ["O", 0.0621, 0.849, 0.06], ["Si", 0.958, 0.9206, 0.0164], ["O", 0.0439, 0.7356, 0.7478], ["Si", 0.5214, 0.3855, 0.424], ["Si", 0.367, 0.6991, 0.9079], ["Al", 0.7937, 0.0766, 0.5397], ["Al", 0.2618, 0.2801, 0.9148], ["O", 0.2256, 0.3363, 0.0436], ["Al", 0.1753, 0.0923, 0.4498], ["O", 0.9985, 0.6971, 0.2143], ["O", 0.6469, 0.0612, 0.5012], ["Al", 0.2582, 0.5308, 0.2986], ["Al", 0.884, 0.4164, 0.6805], ["Al", 0.3383, 0.7802, 0.2393], ["O", 0.4515, 0.8291, 0.1637], ["O", 0.344, 0.421, 0.2643], ["Si", 0.0171, 0.561, 0.2312], ["Si", 0.517, 0.7565, 0.5613], ["Al", 0.9287, 0.0165, 0.7632], ["O", 0.5503, 0.4842, 0.3302], ["O", 0.1485, 0.2582, 0.8135], ["O", 0.1909, 0.908, 0.8951], ["Si", 0.5475, 0.9948, 0.5749], ["O", 0.1472, 0.5388, 0.211], ["Al", 0.6516, 0.0252, 0.3516], ["O", 0.6886, 0.1279, 0.2404], ["Si", 0.7175, 0.4686, 0.8674], ["O", 0.7879, 0.3059, 0.3372], ["Al", 0.5384, 0.8761, 0.8042], ["O", 0.2887, 0.7326, 0.0146], ["O", 0.6618, 0.9177, 0.2515], ["O", 0.6208, 0.8766, 0.0562], ["Al", 0.3935, 0.9897, 0.4083], ["Al", 0.5949, 0.802, 0.1864], ["O", 0.558, 0.6578, 0.4828], ["Al", 0.6466, 0.0265, 0.1258], ["Al", 0.8821, 0.5625, 0.4555], ["O", 0.5561, 0.8748, 0.5023], ["O", 0.8114, 0.2632, 0.1133], ["O", 0.4142, 0.4228, 0.4975], ["O", 0.5875, 0.6612, 0.23], ["Al", 0.0995, 0.6395, 0.4686], ["O", 0.2041, 0.9579, 0.5275], ["O", 0.1799, 0.7175, 0.5721], ["Al", 0.7354, 0.9031, 0.9678], ["Al", 0.8725, 0.1536, 0.9993], ["O", 0.3021, 0.7404, 0.7937], ["O", 0.2963, 0.1045, 0.3688], ["O", 0.4254, 0.0386, 0.5409], ["O", 0.5655, 0.7561, 0.6914], ["Al", 0.2088, 0.8538, 0.0396], ["Al", 0.0828, 0.8568, 0.8118], ["O", 0.5081, 0.0493, 0.0845], ["O", 0.3141, 0.5423, 0.6508], ["O", 0.7692, 0.604, 0.3845], ["O", 0.8271, 0.7315, 0.6871], ["O", 0.4802, 0.7789, 0.9207], ["Si", 0.767, 0.3295, 0.4721], ["O", 0.4497, 0.451, 0.0878], ["O", 0.4498, 0.9693, 0.8846], ["Al", 0.336, 0.3565, 0.1313], ["O", 0.1581, 0.1477, 0.5924], ["Si", 0.2941, 0.4635, 0.5465], ["O", 0.3597, 0.6352, 0.2619], ["O", 0.0058, 0.5505, 0.3722], ["Si", 0.1844, 0.0234, 0.6509], ["O", 0.2018, 0.8222, 0.1973], ["O", 0.7773, 0.3886, 0.7707], ["O", 0.0709, 0.9754, 0.71], ["Si", 0.7996, 0.2118, 0.2387], ["O", 0.7432, 0.0546, 0.0095], ["Al", 0.7028, 0.7212, 0.7605], ["O", 0.9963, 0.9141, 0.2773], ["O", 0.9489, 0.5386, 0.7214], ["Al", 0.4633, 0.4452, 0.9282], ["O", 0.9076, 0.1301, 0.2485], ["Al", 0.1352, 0.2821, 0.6654], ["O", 0.9684, 0.6504, 0.5447], ["O", 0.9154, 0.1377, 0.8439], ["O", 0.8454, 0.8536, 0.0453], ["O", 0.4055, 0.574, 0.8982], ["O", 0.3171, 0.9609, 0.0565], ["O", 0.2097, 0.3634, 0.5755], ["O", 0.2237, 0.5391, 0.4449], ["O", 0.9523, 0.2933, 0.9728], ["Al", 0.8812, 0.3948, 0.0589], ["Al", 0.467, 0.5345, 0.2119], ["Al", 0.2912, 0.682, 0.6648], ["Al", 0.9978, 0.2614, 0.8385], ["O", 0.8055, 0.2213, 0.5393], ["Al", 0.4181, 0.1733, 0.3025], ["O", 0.6861, 0.8484, 0.8426], ["O", 0.8265, 0.0132, 0.4051], ["Si", 0.0746, 0.8032, 0.2517], ["O", 0.6959, 0.5941, 0.8206], ["O", 0.3721, 0.21, 0.1682], ["O", 0.3378, 0.8582, 0.3716], ["Si", 0.9451, 0.6676, 0.6854], ["Al", 0.4642, 0.9012, 0.0249], ["O", 0.4987, 0.0472, 0.3243], ["O", 0.5003, 0.269, 0.3655], ["Al", 0.3727, 0.1019, 0.0663], ["O", 0.9903, 0.3115, 0.6947], ["O", 0.8437, 0.0086, 0.6519]]}, "structure_after_r2scan": {"lattice_angstrom": [[11.843, -0.056, 0.012], [-0.056, 11.87, -0.301], [0.012, -0.301, 12.071]], "sites_fractional": [["O", 0.794, 0.4698, 0.9794], ["O", 0.6385, 0.3848, 0.4895], ["O", 0.3022, 0.1337, 0.9446], ["O", 0.2913, 0.0232, 0.724], ["O", 0.9515, 0.9153, 0.8647], ["O", 0.9318, 0.477, 0.169], ["O", 0.3742, 0.3388, 0.8695], ["Si", 0.9457, 0.0348, 0.3336], ["O", 0.5666, 0.9764, 0.7034], ["O", 0.9692, 0.0513, 0.0429], ["O", 0.8513, 0.4343, 0.53], ["O", 0.5957, 0.4165, 0.8984], ["O", 0.1303, 0.7618, 0.3822], ["O", 0.0418, 0.0928, 0.4106], ["Al", 0.3116, 0.0061, 0.8633], ["O", 0.3823, 0.7662, 0.5685], ["Al", 0.6311, 0.6103, 0.3628], ["Al", 0.2516, 0.8173, 0.4817], ["O", 0.0628, 0.8444, 0.0364], ["Si", 0.9585, 0.9198, 0.0079], ["O", 0.0502, 0.7356, 0.7495], ["Si", 0.5203, 0.3907, 0.4199], ["Si", 0.3694, 0.6983, 0.9045], ["Al", 0.7932, 0.0816, 0.5397], ["Al", 0.2586, 0.2744, 0.9177], ["O", 0.2235, 0.3315, 0.047], ["Al", 0.1761, 0.0952, 0.4544], ["O", 0.9945, 0.6999, 0.2171], ["O", 0.6464, 0.0575, 0.5038], ["Al", 0.2552, 0.5325, 0.2984], ["Al", 0.8845, 0.4155, 0.6813], ["Al", 0.3344, 0.7807, 0.2342], ["O", 0.4513, 0.8252, 0.1616], ["O", 0.3434, 0.4238, 0.2629], ["Si", 0.0132, 0.5641, 0.2329], ["Si", 0.5215, 0.7504, 0.5628], ["Al", 0.9267, 0.0138, 0.7588], ["O", 0.55, 0.4836, 0.3255], ["O", 0.1458, 0.2564, 0.8152], ["O", 0.1978, 0.9133, 0.8921], ["Si", 0.5504, 0.9867, 0.5758], ["O", 0.1441, 0.5415, 0.2125], ["Al", 0.6541, 0.0289, 0.3525], ["O", 0.6914, 0.1287, 0.2434], ["Si", 0.7155, 0.4689, 0.8694], ["O", 0.7927, 0.3087, 0.3408], ["Al", 0.5387, 0.8739, 0.8038], ["O", 0.2889, 0.7357, 0.0089], ["O", 0.6629, 0.9181, 0.2522], ["O", 0.6218, 0.875, 0.0585], ["Al", 0.3935, 0.9928, 0.405], ["Al", 0.595, 0.8007, 0.1854], ["O", 0.5573, 0.6471, 0.4836], ["Al", 0.6472, 0.0257, 0.1287], ["Al", 0.8816, 0.5626, 0.4587], ["O", 0.5693, 0.8636, 0.5074], ["O", 0.8139, 0.2612, 0.1179], ["O", 0.4098, 0.4262, 0.4916], ["O", 0.5869, 0.6615, 0.2319], ["Al", 0.0994, 0.6426, 0.4699], ["O", 0.2026, 0.9597, 0.524], ["O", 0.1825, 0.7248, 0.5705], ["Al", 0.7344, 0.9018, 0.9687], ["Al", 0.8734, 0.1515, 0.9992], ["O", 0.3129, 0.7425, 0.791], ["O", 0.2974, 0.1072, 0.3731], ["O", 0.4283, 0.0269, 0.5394], ["O", 0.5668, 0.7482, 0.6925], ["Al", 0.2088, 0.8568, 0.035], ["Al", 0.0847, 0.8614, 0.8138], ["O", 0.509, 0.0492, 0.0873], ["O", 0.307, 0.546, 0.647], ["O", 0.7704, 0.6032, 0.3871], ["O", 0.8286, 0.7265, 0.6914], ["O", 0.4846, 0.7768, 0.9206], ["Si", 0.7645, 0.3339, 0.4734], ["O", 0.4474, 0.4499, 0.0865], ["O", 0.4501, 0.9661, 0.8885], ["Al", 0.3356, 0.3537, 0.1319], ["O", 0.1596, 0.1479, 0.5987], ["Si", 0.2884, 0.4635, 0.5422], ["O", 0.3562, 0.6374, 0.2613], ["O", 0.0028, 0.556, 0.3715], ["Si", 0.1843, 0.0233, 0.6498], ["O", 0.1954, 0.8217, 0.195], ["O", 0.777, 0.3904, 0.7702], ["O", 0.0727, 0.9749, 0.7109], ["Si", 0.8037, 0.2125, 0.2407], ["O", 0.7437, 0.0531, 0.0133], ["Al", 0.7031, 0.7174, 0.7636], ["O", 0.9995, 0.9169, 0.2804], ["O", 0.9529, 0.5381, 0.7235], ["Al", 0.4578, 0.4435, 0.9284], ["O", 0.912, 0.1311, 0.2489], ["Al", 0.1365, 0.2851, 0.67], ["O", 0.9717, 0.6476, 0.5504], ["O", 0.9118, 0.1354, 0.8439], ["O", 0.8465, 0.8523, 0.0385], ["O", 0.4015, 0.5708, 0.8971], ["O", 0.3171, 0.9602, 0.0676], ["O", 0.2055, 0.3617, 0.5734], ["O", 0.2185, 0.5366, 0.4436], ["O", 0.95, 0.2936, 0.9736], ["Al", 0.8757, 0.3931, 0.0608], ["Al", 0.4652, 0.535, 0.2125], ["Al", 0.2921, 0.6875, 0.6613], ["Al", 0.9936, 0.2606, 0.8386], ["O", 0.7968, 0.2275, 0.5406], ["Al", 0.4176, 0.1722, 0.3002], ["O", 0.686, 0.85, 0.8416], ["O", 0.8256, 0.0213, 0.4024], ["Si", 0.0753, 0.8026, 0.2613], ["O", 0.7005, 0.5966, 0.8303], ["O", 0.3697, 0.2094, 0.1701], ["O", 0.339, 0.8582, 0.3689], ["Si", 0.9489, 0.6659, 0.6893], ["Al", 0.4632, 0.8985, 0.0275], ["O", 0.4998, 0.0488, 0.3245], ["O", 0.5017, 0.2703, 0.3623], ["Al", 0.3723, 0.0994, 0.0665], ["O", 0.9896, 0.3105, 0.6985], ["O", 0.8484, 0.0124, 0.6438]]}, "run_times": ["r²SCAN and HSE06 on the channel's crystal in our DFT code (8 atoms): 44 s on 16 vCPUs (Intel Xeon).", "melt and quench of the insulator on the channel with PET-MAD, 10 runs (255 atoms): 656 to 3,814 s each on 16 vCPUs (AMD EPYC, Intel Xeon).", "r²SCAN relaxation of the stack in our DFT code, 10 runs (255 atoms): 214 to 877 s each on 16 vCPUs (AMD EPYC, Intel Xeon).", "melt, quench and vibrations of the glass with PET-MAD, on its energy's gradient, 6 runs (122 atoms): 3,114 to 6,176 s each on 4 vCPUs (AMD EPYC, Intel Xeon).", "r²SCAN relaxation of the glass in our DFT code, 6 runs (122 atoms): 150 to 490 s each on 16 vCPUs (AMD EPYC, Intel Xeon).", "levels of the glass in our DFT code, once with HSE06 and twice with dielectric-dependent PBE0, 6 runs (122 atoms): 171 to 415 s each on 16 vCPUs (AMD EPYC, Intel Xeon)."]}